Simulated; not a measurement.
{"film": "amorphous In–Ga–Zn oxide (In:Ga:Zn = 3:2:1)", "defect": "an oxygen vacancy", "method": "Plane-wave PAW DFT in VASP 6.6.1, with the potentials In_d, Ga_d_GW, Zn, O and H, at 450 eV, in a periodic amorphous cell of about 72 metal atoms, made self-consistent at the one k-point (¼, ¼, ¼). Each run begins with a rough one in PBEsol, which in a charged cell gives a BRMIX warning, as it starts from neutral atoms. Every run is a single point at a structure that r²SCAN relaxed in our DFT code, in a cell that a learned potential had quenched. A defect's structure is a minimum from a search about one site. It needn't be the lowest there, nor its charge the stable one. The cell has one defect for about 100 O, and a uniform background cancels any charge. Its O are matched to the perfect film's by the least movement, which also names any vacant site, and a distance from the defect is from the nearest of that site and its H. r²SCAN and LAK are meta-GGAs, and HSE06 is a screened hybrid. A quadrupole coupling, as NMR sees it, is C_Q = eQV_zz/h, where V_zz is the largest principal value in size of the electric field gradient at the nucleus, with the atoms at rest and no spin. η is that tensor's asymmetry, from 0 to 1, and near 1 the sign of C_Q means little. Q is 2.85783 for ²H, −25.58 for ¹⁷O, 772 for ¹¹⁵In, 107 for ⁷¹Ga and 122 for ⁶⁷Zn, in mb (Pyykkö, Mol. Phys. 116, 1328, 2018), the last good to 8%. The cores are frozen, so their polarisation is left out. The atoms described are any H, any hydroxyl's O, the nearest metal to any H on metal and, where electrons are trapped, the nearby metal or pair of metals whose spheres gain most s electrons in r²SCAN. Beside an H, those must also match the metals that hold the electrons in our DFT code. If that leaves no O or no metal, the most changed one is added, which is that within 4 Å whose 1s level the defect moves most, up or down. In, Ga and Zn count as bonded to O within 2.65, 2.35 and 2.5 Å, and to H within 2.45, 2.2 and 2.25, and H to O within 1.3.", "film's_making": "The film is modelled by 8 cubic, periodic and stoichiometric cells of 174 atoms, with no surface and no hydrogen of their own. A learned potential cooled each from a melt, at 10 K/ps from 1,900 to 700 K, at no pressure. r²SCAN relaxed the cells to zero pressure, though a cube keeps a shear stress of about 1 GPa, and aged them: it put a vacancy (neutral, and +2) or a proton at each O, or a hydride beside each metal atom, relaxed, undid that and relaxed again, and kept any form that was over 0.04 eV lower with no O–O or metal–metal bond. A wider search can still find lower ones. A sputtered or ALD film isn't made so, and its structure may differ.", "known_errors": "Against PySCF's r²SCAN with all electrons in 11 small molecules, the gradients at In, Ga and Zn were on average 10 to 12% too small with the usual potentials, and 2 to 4% with semicore ones, which free the next s and p shells. With either they were about 4% too small at O, and 3% too large at H. In four cells of amorphous InGaZnO₄, semicore potentials raised In's by 10%, Ga's by 9% and Zn's by 4%. No value here is corrected for that. In five defects' cells with the usual potentials, a cutoff of 600 eV or four k-points moved an element's in r²SCAN by under 1% on average. No larger cell was tried, and no second code has repeated a film.", "lab_check": "Against seven measured couplings of Zn, Ga and O in crystalline oxides and hydroxides, r²SCAN's median miss was 20%, which misses our bar of 15%, LAK's 20% and HSE06's 18%. r²SCAN's were 20 to 26% too small at three Ga, 43% at the one Zn, and up to 17% too large at three O. With semicore potentials, which we tried afterwards, its median miss was 18%. We found none at In or H, or in a film.", "series": "Quadrupole couplings: oxygen vacancies in amorphous In–Ga–Zn oxide (In:Ga:Zn = 3:2:1)", "cell": {"name": "cell 2, site 113", "atoms_with_no_defect": "In36 Ga24 Zn12 O102", "side_Å": 13.08, "film's_density_g/cm³": 6.15}, "charge": "+2", "metals_about_the_vacant_site_in_the_perfect_film": "In2Ga2", "atoms_within_4_Å_of_the_defect_or_described_below,_by_their_numbers_in_this_cell,_xyz_in_Å": "the vacant site: 0.00 0.00 0.00; O 90: 1.56 1.46 0.45; In 19: -2.12 -0.04 -0.67; Ga 48: -0.22 1.92 1.14; O 146: 0.08 -2.23 0.41; Ga 47: 2.05 0.32 -1.04; O 98: -1.91 1.06 1.04; In 2: 1.15 -1.12 1.83; O 107: 1.10 -0.97 -2.05; O 114: 0.02 0.47 2.55; O 165: 2.66 -0.95 0.35; O 136: -1.21 0.83 -2.48; In 14: -0.31 -2.51 -1.58; O 147: 1.35 1.64 -2.30; O 125: -2.57 -1.53 0.95; O 134: -0.80 3.18 -0.21; O 110: -2.21 -1.57 -2.14; Ga 59: 0.61 0.22 -3.42; In 4: -1.96 -0.26 2.88; Ga 53: -1.38 -2.99 1.30; O 104: -0.84 -2.11 2.92; In 27: -0.59 2.81 -2.40; Ga 56: 3.02 1.60 1.56", "about_this_form": ["A wider search in r²SCAN has since found a lower form at this site and charge.", "The film doesn't go back once this defect is undone, so its changes include a lasting rearrangement."], "nuclei": [{"nucleus": "¹⁷O of atom 104", "is": "the most changed O within 4 Å", "neighbours_(and_how_many_O_each_metal_has)": "Ga at 1.92 Å (5 O), In at 2.09 Å (5 O), In at 2.16 Å (6 O), In at 2.47 Å (5 O)", "from_the_defect_Å": 3.69, "in_the_perfect_film": "Ga at 1.85 Å (4 O), In at 2.21 Å (5 O), In at 2.28 Å (6 O), In at 2.32 Å (6 O)", "moved_from_there_Å": 0.17, "in_the_perfect_film_in_r²SCAN": {"C_Q_MHz": -2.69, "η": 0.97}, "C_Q_MHz": {"r²SCAN": 3.16, "LAK": 2.96, "HSE06": 3.32}, "η": {"r²SCAN": 0.65, "LAK": 0.67, "HSE06": 0.62}}, {"nucleus": "⁷¹Ga of atom 56", "is": "the most changed metal within 4 Å", "neighbours": "O at 1.81, 1.85, 1.90 and 1.90 Å; nearest metal In at 2.95 Å", "from_the_defect_Å": 3.76, "in_the_perfect_film": "O at 1.80, 1.82, 1.87 and 1.88 Å; nearest metal In at 2.92 Å", "moved_from_there_Å": 0.15, "in_the_perfect_film_in_r²SCAN": {"C_Q_MHz": 18.8, "η": 0.38}, "C_Q_MHz": {"r²SCAN": 19.1, "LAK": 19.2, "HSE06": 19.7}, "η": {"r²SCAN": 0.29, "LAK": 0.29, "HSE06": 0.29}}], "other_atoms_within_4_Å": {"columns": "the atom (and its neighbours), its distance from the defect in Å, C_Q in MHz in the perfect film in r²SCAN, the same here in r²SCAN, LAK and HSE06, and η here in r²SCAN", "rows": ["O 90 (Ga3) 2.18 4.52 6.14 5.86 6.30 0.49", "In 19 (5 O, was 6 O) 2.23 268 -263 -261 -283 0.56", "Ga 48 (5 O) 2.24 -7.3 16.6 16.6 17.0 0.43", "O 146 (In2Ga, was In3Ga) 2.27 2.27 3.99 3.58 4.29 0.55", "Ga 47 (5 O, was 6 O) 2.32 -6.8 -3.8 -3.8 -3.9 0.78", "O 98 (In2Ga, was In3Zn) 2.42 -2.48 4.73 4.54 4.87 0.49", "In 2 (5 O, was 6 O) 2.44 211 154 153 161 0.52", "O 107 (InGa2) 2.52 3.49 3.52 3.25 3.75 0.32", "O 114 (In2GaZn) 2.60 1.85 -2.11 -2.06 -2.21 0.20", "O 165 (InGa2) 2.85 -4.62 4.41 4.16 4.58 0.86", "O 136 (In3Ga) 2.88 2.01 2.09 1.92 2.26 0.42", "In 14 (5 O) 2.98 82 268 266 282 0.99", "O 147 (InGa2Zn) 3.13 3.16 3.15 3.01 3.25 0.34", "O 125 (In2GaZn, was Ga2Zn) 3.14 4.02 -2.74 -2.61 -2.80 0.95", "O 134 (In2GaZn) 3.28 -3.70 2.29 -2.21 2.37 0.99", "O 110 (In3Ga) 3.46 1.93 -1.37 -1.34 -1.43 0.60", "Ga 59 (5 O) 3.49 17.7 31.8 32.2 32.7 0.34", "In 4 (6 O) 3.49 283 -180 -178 -188 0.21", "Ga 53 (5 O, was 4 O) 3.54 23.5 -20.8 -20.8 -21.6 0.26", "In 27 (6 O) 3.74 326 300 298 316 0.78"]}, "run_times": ["r²SCAN ground state, with core levels and field gradients, in VASP, 2 runs (173 to 174 atoms): 671 to 739 s each on 16 vCPUs (Intel Xeon).", "LAK ground state, with core levels and field gradients, in VASP (173 atoms): 692 s on 16 vCPUs (Intel Xeon).", "HSE06 ground state, with core levels and field gradients, in VASP (173 atoms): 3,339 s on 16 vCPUs (AMD EPYC)."]}